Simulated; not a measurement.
{"formula": "CaPd3Ge2", "space_group": "C2/m", "property": "relaxed structure and formation energy", "method": {"name": "r²SCAN", "program": "dft", "known_error": "On alloys and other crystals with few anions or none in our tests, it missed measured formation enthalpies by 0.05 eV per atom and volumes by 1.5% on average. Its competing phases and elements may have used any of our builds. Put on one zero, their energies agreed within 0.13 meV per atom in nine of ten, but about one magnetic run in fifty ended in another state."}, "notes": ["A learned potential took the relaxation's first steps, and DFT finished it. No distortion of lower symmetry was looked for, except any that an order of spins or orbitals brings, so the crystal may be unstable against one.", "The hull is built from a list of measured and predicted phases of these elements, in the same method. Most of those were relaxed by a learned potential and then loosely by DFT, which in a few left the potential's cell as it was.", "In our tests the cohesive energies of 22 transition metals missed by 0.4 eV per atom on average, and a compound carries its elements' errors in proportion.", "The states at the Fermi level are averaged over about 0.1 eV.", "A label such as Ca1 counts that element's sites, in the structure's order.", "The formation energy is relative to fcc Ca, fcc Pd (ferromagnetic in r²SCAN, unlike the real metal; the moments lower that metal by about 10 meV per Pd atom) and diamond Ge.", "Our list of phases has no other structure of this formula, so none was compared."], "values": {"formation_energy_eV_per_atom": -0.709, "energy_above_hull_meV_per_atom": 8, "cohesive_energy_eV_per_atom": 4.4, "band_gap_eV": 0.0, "states_at_fermi_level_per_eV_per_atom": 0.42, "unenhanced_sommerfeld_coefficient_mJ_per_K2_per_mol_of_atoms": 0.98, "density_g_per_cm3": 7.87, "volume_Å3_per_atom": 17.74, "magnetic_order": "none", "dimensions_of_bonding": 3, "is_polar": false, "nearest_neighbours_Å": {"Pd–Ge": 2.44, "Ca–Ge": 3.08, "Ca–Pd": 3.12}, "neighbours": {"Ca1": "6 Pd (4 at 3.12 and 2 at 3.15 Å) and 6 Ge (2 at 3.13 and 4 at 3.20 Å)", "Ca2": "6 Ge (2 at 3.08, 2 at 3.12 and 2 at 3.21 Å) and 11 Pd at 3.21 to 3.66 Å", "Pd1": "4 Ge (2 at 2.47 and 2 at 2.68 Å), 4 Pd at 2.85 Å and 4 Ca at 3.44 Å", "Pd2": "4 Ge (2 at 2.47 and 2 at 2.66 Å), 5 Pd (1 at 2.82, 2 at 2.85 and 2 at 2.93 Å) and 2 Ca at 3.15 and 3.21 Å", "Pd3": "4 Ge (1 at 2.44, 1 at 2.56 and 2 at 2.57 Å), 5 Pd (1 at 2.82, 2 at 2.89 and 2 at 2.91 Å) and 3 Ca (2 at 3.23 and 1 at 3.49 Å)", "Pd4": "4 Ge (1 at 2.50, 1 at 2.52 and 2 at 2.57 Å), 3 Pd (1 at 2.81 and 2 at 3.01 Å) and 5 Ca (2 at 3.25, 1 at 3.62 and 2 at 3.70 Å)", "Pd5": "4 Ge (1 at 2.47, 2 at 2.57 and 1 at 2.74 Å), 5 Pd (1 at 2.81, 2 at 2.91 and 2 at 2.93 Å) and 3 Ca (2 at 3.12 and 1 at 3.50 Å)", "Ge1": "6 Pd (1 at 2.52, 1 at 2.56 and 4 at 2.57 Å) and 3 Ca (1 at 3.13 and 2 at 3.21 Å)", "Ge2": "7 Pd at 2.44 to 2.66 Å and 2 Ca at 3.12 Å", "Ge3": "5 Pd at 2.47 to 2.74 Å, 4 Ca (2 at 3.08 and 2 at 3.20 Å) and 1 Ge at 3.17 Å"}, "lowest_mixture_of_other_formulas": [{"formula": "CaPd5Ge3", "space_group": "Pnma", "share_of_atoms": 0.682, "formation_energy_eV_per_atom": -0.67, "structure_is_from": "OQMD"}, {"formula": "Ca5Pd6Ge6", "space_group": "Im-3m", "share_of_atoms": 0.258, "formation_energy_eV_per_atom": -0.825, "structure_is_from": "the Materials Project"}, {"formula": "CaPd2Ge", "space_group": "Pnma", "share_of_atoms": 0.061, "formation_energy_eV_per_atom": -0.793, "structure_is_from": "Alexandria"}], "energy_above_that_mixture_meV_per_atom": 8}, "structure": {"cell": {"a": 16.616, "b": 4.022, "c": 10.019, "beta": 107.47}, "sites": [["Ca", "2a", 0, 0, 0], ["Ca", "4i", 0.1583, 0, 0.7008], ["Pd", "2d", 0, 0.5, 0.5], ["Pd", "4i", 0.0392, 0, 0.3281], ["Pd", "4i", 0.2168, 0, 0.3939], ["Pd", "4i", 0.3206, 0, 0.0356], ["Pd", "4i", 0.3787, 0, 0.799], ["Ge", "4i", 0.1964, 0, 0.1304], ["Ge", "4i", 0.3621, 0, 0.5454], ["Ge", "4i", 0.4602, 0, 0.2202]], "relaxed_in": "r²SCAN", "before_relaxation": {"source": "a calculated one from the Alexandria database", "space_group": "C2/m", "cell": {"a": 16.779, "b": 4.059, "c": 10.081, "beta": 107.53}, "sites": [["Ca", "2a", 0, 0, 0], ["Ca", "4i", 0.1585, 0, 0.7001], ["Pd", "2d", 0, 0.5, 0.5], ["Pd", "4i", 0.0387, 0, 0.3282], ["Pd", "4i", 0.2167, 0, 0.3938], ["Pd", "4i", 0.3201, 0, 0.036], ["Pd", "4i", 0.3797, 0, 0.8005], ["Ge", "4i", 0.196, 0, 0.1303], ["Ge", "4i", 0.3622, 0, 0.5457], ["Ge", "4i", 0.4597, 0, 0.2195]]}}, "notes_on_the_results": {"notes": ["The relaxed crystal is itself among the listed phases, one from Alexandria.", "No lower state came from starting with parallel or opposed spins."]}, "run_times": {"relaxation_and_ground_state": ["The learned potential PET-MAD, first guess at the structure, which DFT may not use (18 atoms): 9 s on 4 vCPUs (Intel Xeon).", "r²SCAN single point, 9 runs (18 atoms): from 20 s (36 k-points, spin-polarised) to 2.7 min (120 k-points, spin-polarised, light settings) on 4 vCPUs, summing to 11 min.", "r²SCAN single point, 3 runs (spin-polarised, light settings): from 14 s to 33 s (both of those: 18 atoms, 120 k-points) on 16 vCPUs, summing to 69 s.", "r²SCAN single point (36 atoms, 60 k-points, spin-polarised, light settings): 5 s on one H100 GPU.", "r²SCAN relaxation (18 atoms, 120 k-points, 5 steps): 62 s on 4 vCPUs (AMD EPYC).", "r²SCAN relaxation (18 atoms, 288 k-points, 4 steps): 4 s on one H100 GPU.", "r²SCAN single point with band energies (18 atoms, 144 k-points, bands at 229 k-points): 4.8 min on 4 vCPUs (Intel Xeon Platinum 8488C).", "Together these used 86 vCPU-minutes and 9 s of an H100."]}}